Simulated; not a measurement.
{"formula": "NaZnMoO4(OH)", "space_group": "Pnma", "property": "refractive index and optical absorption", "method": {"name": "r²SCAN by independent particles, moved to HSE06's gap, without excitons, local fields, phonons or spin–orbit coupling", "program": "dft", "known_error": "In our tests on 54 crystals with direct gaps over 1.2 eV, it missed the refractive index measured below the gap by 3% on average, while Abbe numbers were about a quarter too high, and absorption near the edge was often only half the measured."}, "notes": ["The onsets share the error of HSE06's gap. In our tests on 35 oxides of early transition metals to which it gave over 4 eV, HSE06's gap was always wider than the measured one, mostly an edge of absorption, by 1.0 eV on average.", "The remaining notes are on the crystal's structure and ground state.", "In a wide-gap oxide of Ti, V, Nb, Ta, Mo or W, the gap in r²SCAN is typically 0 to 15% below the measured edge of absorption, by our tests."], "values": {"refractive_index_at_long_wavelengths": 1.88, "electronic_permittivity": 3.52, "refractive_index_at_589_nm": 1.92, "refractive_index_at_589_nm_by_polarisation": {"along a": 1.91, "along b": 1.9, "along c": 1.94}, "birefringence_at_long_wavelengths": 0.036, "birefringence_at_589_nm": 0.04, "abbe_number": 32, "onset_of_direct_absorption_at_1_per_μm_eV": 4.95, "onset_above_band_gap_eV": 0.24, "onset_of_direct_absorption_at_10_per_μm_eV": 5.26, "direct_absorption_at_589_nm_per_μm": 0, "efficiency_of_an_ideal_solar_cell_0.5_μm_thick_by_direct_absorption_percent": 0.0}, "structure": {"cell": {"a": 7.83, "b": 6.124, "c": 9.218}, "sites": [["Na", "4c", 0.1374, 0.25, 0.3123], ["Zn", "4a", 0, 0, 0], ["Mo", "4c", 0.124, 0.25, 0.6709], ["O", "4c", 0.1324, 0.25, 0.0653], ["O", "4c", 0.3151, 0.25, 0.5629], ["O", "4c", 0.4536, 0.25, 0.9517], ["O", "8d", 0.1141, 0.0133, 0.7806], ["H", "4c", 0.2465, 0.25, 0.0229]], "relaxed_in": "r²SCAN", "starting_structure": "a measured one from the Crystallography Open Database"}, "ground_state": {"method": "r²SCAN", "program": "dft", "energy_above_hull_meV_per_atom": 0, "magnetic_order": "none"}, "notes_on_the_results": {"notes": ["Every transition is moved up by 1.28 eV, which makes the least direct gap 4.92 eV, as in HSE06. The band gap in HSE06 is 4.71 eV, and without phonons nothing is absorbed between the two.", "The transition across r²SCAN's least direct gap, at Γ, is weak: its Kane energy 2|p|²/m is 0.13 eV, as a mean over polarisations (0.00 along a, 0.39 along b and 0.00 along c). The first transition at that point whose mean Kane energy is 1 eV or more lies 1.25 eV higher.", "The polarisations' onsets lie close together: their spread, from where one reaches 1 per μm to where all do, is 0.04 eV.", "Up to 12 eV, the mean ε₂, smoothed by 0.1 eV, has peaks of 4.8 at 6.6 eV, 5.1 at 8.7 eV and 4.9 at 9.3 eV."]}, "run_times": {"this_property": ["HSE06 single point with band energies (36 atoms, 12 k-points, bands at 6 k-points): 25 s on 16 vCPUs (AMD EPYC).", "r²SCAN single point with independent-particle optics (36 atoms, 54 k-points, 251 bands, k·p interpolation between the k-points): 2.9 min on 4 vCPUs (AMD EPYC).", "r²SCAN single point with independent-particle optics (36 atoms, 54 k-points, 1 k-point for the optics, 79 empty bands): 22 s on 16 vCPUs (AMD EPYC).", "Together these used 24 vCPU-minutes."]}}